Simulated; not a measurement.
{"formula": "Y3IrAl3Ge2", "space_group": "P-62m", "property": "electric field gradients and quadrupole couplings", "method": {"name": "r²SCAN", "program": "dft", "known_error": "These runs use's own PAW data, which differ from the ground state's."}, "notes": ["The gradients are for atoms at rest. Vzz is the tensor's principal value of largest size. A coupling is the size of eQVzz/h, for the isotope's tabulated quadrupole moment Q (Stone, IAEA, INDC(NDS)-0833, 2021).", "Spin–orbit coupling is left out, which can move the gradients at and beside Ir. In our tests it moved some heavy elements' by next to nothing, and Bi's in Bi₂Se₃ by over half."], "caution": "Some of these results are doubtful; see the notes after them.", "values": {"sites": {"Y": {"Vzz_1e21_V_per_m2": 2.66, "asymmetry": 0.39}, "Ir": {"Vzz_1e21_V_per_m2": 0.85, "asymmetry": 0.0, "Vzz_axis": "along c", "isotope": "191Ir", "quadrupole_coupling_size_MHz": 16.8, "highest_NQR_line_MHz": 8.4}, "Al": {"Vzz_1e21_V_per_m2": -3.21, "asymmetry": 0.39, "isotope": "27Al", "quadrupole_coupling_size_MHz": 11.4, "highest_NQR_line_MHz": 3.32}, "Ge": {"Vzz_1e21_V_per_m2": -9.36, "asymmetry": 0.0, "isotope": "73Ge", "quadrupole_coupling_size_MHz": 44.4, "highest_NQR_line_MHz": 7.39}}}, "structure": {"cell": {"a": 6.956, "c": 4.227}, "sites": [["Y", "3f", 0.4145, 0, 0], ["Ir", "1a", 0, 0, 0], ["Al", "3g", 0.7729, 0, 0.5], ["Ge", "2d", "1/3", "2/3", 0.5]], "relaxed_in": "r²SCAN", "starting_structure": "a calculated one from the Open Quantum Materials Database"}, "ground_state": {"method": "r²SCAN", "program": "dft", "energy_above_hull_meV_per_atom": 0, "magnetic_order": "none"}, "notes_on_the_results": {"notes": ["At Ir, a coarser mesh of k-points changes the gradient by 10%.", "By Löwdin's projections in the DFT code, Ir's d orbitals hold 8.09 electrons, and dxy + dx²−y² − (dxz + dyz)/2 − dz² is +0.14, with z along the axis of Vzz. These counts move charge from anions to cations, so they compare only between sites with like neighbours, and to about 0.03 electron. A positive imbalance makes Vzz more positive, but uneven p orbitals, which aren't counted, often outweigh it.", "The gradient at Ir is less sure than the known error says.", "At Y, Al and Ge, a coarser mesh of k-points may change the gradient by up to a quarter, or by 0.04 × 10²¹ V/m² where it is small."]}, "run_times": {"this_property": ["r²SCAN single point with electric field gradients (9 atoms, 2,736 k-points): 91 s on 4 vCPUs (Intel Xeon).", "r²SCAN single point with electric field gradients on a coarser k-mesh as a check (9 atoms, 1,215 k-points): 24 s on 4 vCPUs (Intel Xeon).", "r²SCAN single point (9 atoms, 588 k-points): 22 s on 4 vCPUs (AMD EPYC).", "Together these used 9.1 vCPU-minutes."]}}